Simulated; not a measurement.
{"formula": "Ni2SnSb", "space_group": "P-6m2", "property": "optical response and colour of a metal", "method": {"name": "r²SCAN", "program": "dft", "known_error": "In our tests on 21 metals, its reflectance near 633 nm missed the measured one by 4 percentage points in the median, but by 19 to 28 in copper, TiN and AuAl₂, and in an earlier test by 38 in VN."}, "notes": ["The spectrum is that of independent particles, without local fields or spin–orbit coupling. The free electrons' damping isn't calculated, but taken as 0.1 eV. The transitions between bands are smeared by 0.1 eV, and their lifetimes, which would smooth peaks and dips, are left out.", "A reflectance is a flat surface's at normal incidence, and the colour is that of its mirror reflection in daylight. They and ε are means over polarisations. The film is free-standing and has that mean ε, and the sunlight is AM1.5G. The sphere is far smaller than the wavelength, and a value for a range is a mean over photon energy. The dip is the lowest clear local minimum from 390 to 750 nm, and its place is only rough.", "The lowest plasmon is taken as the first energy at which ε₁ rises through zero with an ε₂ under 2, or under 5 if that zero is sharp. The strongest peak of energy loss can lie far higher. Over 8 eV ε₁ often grazes zero, so the plasmon can be many eV wide, and another zero could have counted. Its energy hasn't been tested against measurement."], "values": {"unscreened_plasma_energy_of_free_electrons_eV": 6.35, "least_unscreened_plasma_energy_over_polarisations_eV": 4.87, "polarisation_of_plasmon_and_onset": "across c", "lowest_plasmon_eV": 16.16, "interband_onset_eV": null, "reflectance_percent": {"450 nm": 43, "550 nm": 50, "633 nm": 54, "650 nm": 55}, "permittivity_at_633_nm": {"ε1": -2.0, "ε2": 16}, "dip_in_reflectance": {"wavelength_nm": 460, "reflectance_percent": 43}, "interband_ε2": {"0.5 eV": 47, "0.75 eV": 26, "1 eV": 20, "1.25 eV": 17, "1.5 eV": 16, "2 eV": 15, "3 eV": 16, "5 eV": 8.2}, "plasmonic_quality_−ε1/ε2_at_633_nm": 0.13, "colour_CIELAB": {"L*": 77, "a*": 1, "b*": 7, "C*": 7}, "sunlight_absorbed_by_an_opaque_piece_percent": 39, "daylight_through_a_10_nm_film_percent": 30, "width_of_hyperbolic_range_eV": 0.0, "absorption_of_a_small_sphere_in_water_um2_per_um3": {"400 to 700 nm": 15, "700 to 1350 nm": 6.2}, "mean_interband_ε2_from_800_to_2500_nm": 23}, "structure": {"cell": {"a": 3.939, "c": 5.057}, "sites": [["Ni", "2g", 0, 0, 0.2528], ["Sn", "1c", "1/3", "2/3", 0], ["Sb", "1f", "2/3", "1/3", 0.5]], "relaxed_in": "r²SCAN", "starting_structure": "a calculated one, made by putting other elements into a structure from the Materials Project or the Crystallography Open Database and relaxing it with the learned potential PET-OMat"}, "ground_state": {"method": "r²SCAN", "program": "dft", "energy_above_hull_meV_per_atom": 0, "magnetic_order": "none"}, "notes_on_the_results": {"notes": ["The free electrons' plasma energy is 6.35 eV (7.0 across c and 4.9 along c). The plasmon is given for light polarised across c, where the crystal conducts best. That polarisation's ε₁ first rises through zero at 2.63 eV, but with an ε₂ of 12 that is too damped to count as a plasmon. The lowest zero that is sharp, or has little loss, is the plasmon at 16.16 eV.", "Up to 8 eV, the mean ε₂ of the transitions between bands has a local peak of 17 at 3.3 eV. For light polarised across c, the ε₂ of the transitions between bands is already over 1 at 0.3 eV, the lowest energy that is looked at, so no onset is given. A clear window, in which it stays under 1 just above the plasmon, is looked for only where the plasmon lies under 5 eV.", "At 633 nm, by axis, ε is −7.0 + 17i across c and 8.0 + 14i along c. Depending on the polarisation, it reflects 60% across c and 42% along c, a contrast of 18 points.", "Between 0.5 and 5 eV, a small sphere of it in water absorbs with its most prominent peak at 2.60 eV, where its cross-section for each volume is 20 μm² per μm³ and ε is −0.79 + 12i for the polarisation that absorbs most. By 5 eV that cross-section has risen further, to 68. The sphere's plasmon needs ε₁ near −3.5 and a small ε₂.", "From 1.25 eV to 2.63 eV, ε₁ is negative for one polarisation and positive for another, and that is the widest of several such stretches. But to count as hyperbolic it has to be larger in size than ε₂ in both, and no such range is 0.05 eV wide. Within that stretch it comes nearest at 1.83 eV, where ε is −8.2 + 18i across c and 6.1 + 13i along c."]}, "run_times": {"this_property": ["r²SCAN single point with independent-particle optics (4 atoms, 1,089 k-points, 31 empty bands): 7.2 min on 4 vCPUs (AMD EPYC)."]}}